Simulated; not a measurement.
{"formula": "HfAl3", "space_group": "I4/mmm", "property": "relaxed structure and ground state", "method": {"name": "RPBE", "program": "dft", "in_general": "The crystal is relaxed with density functional theory in a plane-wave PAW code, using RPBE, a GGA functional, with spin. DFT starts from a learned potential's guess (PET-MAD or PET-OMat) where that lies near the starting structure, and from the starting structure too where the guess goes far. A few collinear magnetic orders are tried wherever a moment survives, and the relaxation keeps the starting symmetry unless such an order lowers it. All this is at 0 K, for perfectly ordered crystals, without zero-point energy, spin–orbit coupling, a Hubbard U or long-range dispersion forces."}, "structure": {"cell": {"a": 4.027, "c": 17.317}, "sites": [["Hf", "4e", 0, 0, 0.1196], ["Al", "4c", 0, 0.5, 0], ["Al", "4d", 0, 0.5, 0.25], ["Al", "4e", 0, 0, 0.3752]], "relaxed_in": "RPBE", "starting_structure": "a calculated one from the Materials Project", "before_relaxation": {"space_group": "I4/mmm", "cell": {"a": 3.97, "c": 17.086}, "sites": [["Hf", "4e", 0, 0, 0.1194], ["Al", "4c", 0, 0.5, 0], ["Al", "4d", 0, 0.5, 0.25], ["Al", "4e", 0, 0, 0.3751]]}}, "values": {"volume_Å3_per_atom": 17.55, "density_g_per_cm3": 6.14, "formation_energy_eV_per_atom": -0.385, "band_gap_eV": 0.0, "magnetic_order": "none"}, "notes_on_the_results": {"notes": ["Relaxed HfAl₃: space group I4/mmm, 8 atoms in the primitive cell, 17.55 Å³ per atom, 6.14 g/cm³", "Neighbours: Hf has 12 Al (4 at 2.85, 4 at 2.89 and 4 at 3.03 Å) [cuboctahedron]. Al1 has 8 Al (4 at 2.85 and 4 at 2.95 Å) and 4 Hf at 2.89 Å [cuboctahedron]. Al2 has 8 Al (4 at 2.85 and 4 at 2.96 Å) and 4 Hf at 3.03 Å [cuboctahedron]. Al3 has 4 Hf at 2.85 Å and 8 Al (4 at 2.95 and 4 at 2.96 Å) [cuboctahedron].", "Formation energy: −0.385 eV per atom, from hcp Hf (space group P6_3/mmc) and fcc Al (space group Fm-3m).", "Magnetism: no moments survive from a start with parallel spins.", "Band gap (RPBE): none, so it is a metal. The density of states at the Fermi level, averaged over about 0.1 eV, is 0.30 per eV per atom."]}, "run_times": {"this_calculation": ["The learned potential PET-MAD, first guess at the structure, which DFT may not use (8 atoms): 7 s on 4 vCPUs (AMD EPYC).", "RPBE single point, 4 runs (8 atoms): from 3 s (64 k-points, spin-polarised) to 5 s (576 k-points) on 4 vCPUs (AMD EPYC), summing to 15 s.", "RPBE relaxation (8 atoms, 400 k-points, 6 steps): 7 s on 4 vCPUs (AMD EPYC).", "RPBE single point with band energies (8 atoms, 400 k-points, bands at 157 k-points): 8 s on 4 vCPUs (AMD EPYC).", "Together these used 2.5 vCPU-minutes."]}}